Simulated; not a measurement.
{"material": "amorphous SiO₂/largely crystalline HfO₂ with an oxide layer of Sc", "family": "dipole layers between amorphous silica and largely crystalline hafnia", "design": {"dopant": "Sc", "codopant": null, "share": 50}, "added_cations_1e14_per_cm2": {"Sc": 7.26}, "method": "Learned potentials made this structure. NEP89 quenched the two films, and PET-MAD relaxed them, and then, with every mass set to 25 u, melted the middle of the stack at 5000 K, held it at 3200 K for 4.5 ps, cooled it to 1400 K in 9 ps and then to 100 K, and relaxed it. r²SCAN at 500 eV (PAW, Γ point, dipole correction) then relaxed it for up to 12 steps, towards 0.12 eV/Å. Atoms tagged 0 stayed where the potentials put them, and those tagged 2 moved as one body. The undoped stacks' and crystalline oxides' values were calculated beforehand in the DFT code, with the same PAW files. A threshold shift is the vacuum step of a blank, which is the same stack with a layer of HfO₂, less this stack's.", "check_against_measurements": "This method missed its check: for six elements, differences between mean shifts were 0.32 V off, where 0.25 was allowed and predicting no change gives 0.44. That supports a large change's direction, and not its size. The other quantities are unchecked. Measured with Sc alone, in other stacks: −0.05 V for a whole film of its oxide, with fixed charge taken out (Adachi et al., ECS Transactions 11(4), 157, 2007).", "limits": "There is no silicon channel, gate metal or fixed charge, and the layer was put at the interface by hand. The potentials have no explicit long-range electrostatics. PET-MAD's energies favour large dipoles more than r²SCAN's do, so it probably exaggerates differences between layers. The slab's free faces can set its gap. The melt's height is fixed by an assumed volume for each oxide, which the added thickness mostly repeats.", "note": "This is one small glass. Its step scatters from glass to glass by 0.6 to 1.2 V, depending on the layer, so only the mean of many is a prediction. A state's shares are as the DFT code divides it among the atoms, and another division would give other shares.", "zero_of_the_shifts": "The blank only adds HfO₂ to HfO₂, which should shift nothing, yet its vacuum step lies 0.26 ± 0.05 V from that of the stack with no layer, for an unknown cause. So the zero of these shifts is unsure by about that much, and those from the blank were mostly more negative than the measured ones. This layer's mean shift is negative from the blank and positive from the stack with no layer, so the calculation doesn't show which way it moves a threshold.", "threshold_shift_of_all_cells_V": {"mean": -0.062, "standard_error": 0.065, "cells": 127, "mean_from_the_stack_with_no_layer": 0.209}, "r2SCAN": {"vacuum_step_hafnia_less_silica_eV": -1.632, "slab_gap_eV": 4.332, "highest_filled_state_shares": {"O": 0.95, "Si": 0.0, "Hf": 0.04, "Sc": 0.0}, "lowest_empty_state_shares": {"O": 0.33, "Si": 0.01, "Hf": 0.31, "Sc": 0.36}, "threshold_shift_V": -0.223, "largest_force_left_eV_per_angstrom": 0.115, "dopants": {"Sc": {"effective_coordination_number": 5.28, "oxygen_bond_angstrom": 2.1, "share_of_its_oxygens_on_Si": 0.45, "share_of_its_oxygens_on_Hf": 0.61}}, "Si_O_Si_bridges": 41, "oxygens_on_one_Si": 14, "O_O_bonds": 0}, "structure_from_the_learned_potentials": {"cell_angstrom": [10.5, 10.5, 29.0], "elements": "O O O O O O O O O O Si O O Si O Si O Si Si Si O O Si O Si Si O O O O O O O O O Si Si Si Si O O O O Si Si Si Si O O O O O O Si O Si Si Si O Si Si O O O Si O O O O O O O Hf O O Hf O O O Hf Hf O Hf O Hf Hf Hf Hf O Hf O O Hf O O O Hf Hf Hf O O O O O O O O O O O O Hf Hf O Hf Hf O O O Hf O O Hf O O O O O Hf O O O O O O Hf O O Hf O O O O Hf O O Sc O Sc O O O Sc O Sc O O Sc O Sc O O Sc Sc", "tags": "00000010100110011001011100111000000101111111001101010010101110101011111111121122221111221121212211222221111222121122121111112121212212212211222211111111111111111111", "positions_angstrom": [[5.554, 1.892, 6.422], [6.562, 4.452, 5.914], [10.26, 9.547, 7.859], [0.335, 1.472, 8.978], [4.855, 10.169, 7.786], [3.696, 0.195, 5.446], [4.905, 4.879, 13.032], [0.95, 10.071, 5.533], [1.36, 8.56, 12.549], [6.982, 8.707, 7.887], [5.445, 3.518, 6.716], [2.972, 9.863, 14.288], [4.329, 0.446, 11.731], [2.313, 3.588, 6.35], [0.058, 5.784, 8.125], [3.479, 7.072, 9.742], [8.527, 8.074, 13.528], [0.138, 5.9, 6.51], [1.889, 1.726, 8.582], [7.998, 9.624, 13.438], [4.656, 7.613, 8.692], [2.422, 5.972, 9.13], [1.551, 9.941, 13.426], [8.168, 3.762, 9.575], [2.177, 0.62, 5.906], [10.296, 10.442, 9.188], [8.631, 4.809, 11.958], [2.677, 8.426, 10.16], [9.345, 2.335, 11.353], [8.821, 9.131, 5.829], [3.919, 3.954, 6.258], [5.776, 3.847, 8.306], [0.394, 7.495, 6.161], [2.238, 0.575, 7.514], [6.264, 9.827, 5.646], [5.829, 10.48, 11.44], [7.304, 8.705, 6.274], [2.985, 1.405, 11.599], [0.823, 5.751, 9.54], [0.229, 4.432, 10.305], [8.783, 0.246, 9.723], [6.376, 5.498, 10.401], [7.48, 5.836, 14.382], [8.688, 6.907, 14.672], [7.601, 5.665, 6.356], [6.919, 4.729, 9.11], [8.487, 0.994, 11.126], [6.364, 9.785, 12.9], [7.612, 5.646, 7.979], [3.778, 6.404, 11.197], [9.173, 5.46, 5.91], [8.828, 10.444, 12.336], [2.057, 3.175, 7.897], [10.387, 9.056, 6.317], [0.496, 9.666, 10.373], [5.102, 0.3, 6.302], [0.654, 5.506, 15.781], [5.566, 8.991, 8.652], [3.382, 6.937, 13.931], [1.248, 8.384, 10.944], [9.243, 3.88, 10.798], [7.103, 7.134, 5.819], [10.072, 6.07, 14.71], [1.957, 2.213, 5.484], [4.313, 6.367, 12.708], [1.336, 4.87, 6.0], [5.839, 9.444, 10.196], [1.397, 1.694, 16.177], [5.602, 7.35, 12.82], [0.492, 7.009, 10.537], [2.731, 1.652, 9.994], [6.862, 1.203, 11.195], [4.802, 3.433, 17.391], [10.1, 1.982, 18.086], [8.262, 7.019, 19.859], [1.383, 7.231, 22.022], [7.993, 10.255, 14.907], [3.387, 7.224, 17.884], [8.383, 5.865, 23.498], [10.133, 4.566, 23.126], [4.886, 1.982, 22.025], [4.886, 5.862, 23.494], [10.234, 5.62, 19.412], [8.562, 4.518, 19.288], [3.319, 6.213, 15.985], [8.387, 8.296, 18.175], [6.631, 9.815, 23.124], [6.636, 4.569, 23.125], [1.404, 6.896, 16.34], [6.549, 0.462, 19.457], [6.632, 8.342, 21.732], [1.371, 4.486, 19.476], [1.382, 1.98, 22.026], [1.543, 7.029, 19.798], [1.382, 8.671, 23.547], [8.381, 0.613, 23.501], [4.94, 8.76, 17.526], [10.193, 0.421, 19.406], [10.131, 9.816, 23.125], [3.134, 3.092, 21.74], [10.133, 3.092, 21.738], [8.38, 8.672, 23.544], [4.887, 3.422, 23.551], [5.01, 7.482, 15.818], [1.455, 1.724, 19.831], [4.892, 6.819, 19.985], [4.921, 4.407, 19.248], [4.88, 0.613, 23.497], [10.133, 8.342, 21.735], [3.133, 8.343, 21.735], [3.042, 4.618, 17.53], [8.383, 7.23, 22.019], [3.216, 5.667, 19.397], [10.176, 9.733, 17.561], [4.882, 7.231, 22.02], [3.134, 4.566, 23.127], [8.212, 1.793, 19.79], [1.384, 5.861, 23.495], [8.446, 9.762, 19.59], [6.573, 5.707, 19.425], [0.102, 4.6, 17.024], [6.793, 4.48, 17.473], [1.406, 8.291, 18.128], [5.027, 10.033, 15.857], [8.384, 3.423, 23.551], [1.382, 9.718, 19.56], [10.13, 5.813, 21.539], [6.355, 1.904, 17.871], [8.383, 1.98, 22.026], [4.884, 1.602, 20.007], [1.382, 3.42, 23.554], [3.126, 0.564, 21.54], [4.871, 9.693, 19.322], [3.133, 5.815, 21.54], [10.129, 0.564, 21.541], [3.165, 0.527, 19.417], [4.883, 8.67, 23.548], [6.63, 0.564, 21.54], [8.233, 2.913, 18.026], [3.362, 1.939, 17.908], [1.38, 0.612, 23.499], [6.635, 5.814, 21.537], [6.636, 3.093, 21.737], [3.132, 9.818, 23.125], [2.96, 9.749, 17.514], [6.864, 9.791, 17.622], [10.124, 0.738, 16.017], [1.997, 4.806, 15.043], [6.893, 5.581, 12.306], [6.486, 7.193, 17.98], [0.381, 10.226, 14.477], [8.377, 1.953, 16.218], [3.144, 0.736, 16.016], [10.129, 7.229, 18.186], [1.436, 3.021, 17.927], [8.255, 7.441, 16.152], [3.226, 2.686, 12.54], [3.715, 3.618, 14.141], [4.478, 2.279, 15.523], [6.537, 6.043, 16.146], [1.763, 0.595, 12.292], [4.838, 4.835, 15.792], [4.701, 8.735, 14.173], [6.731, 0.72, 16.104]]}, "structure_after_r2SCAN": {"cell_angstrom": [10.5, 10.5, 29.0], "elements": "O O O O O O O O O O Si O O Si O Si O Si Si Si O O Si O Si Si O O O O O O O O O Si Si Si Si O O O O Si Si Si Si O O O O O O Si O Si Si Si O Si Si O O O Si O O O O O O O Hf O O Hf O O O Hf Hf O Hf O Hf Hf Hf Hf O Hf O O Hf O O O Hf Hf Hf O O O O O O O O O O O O Hf Hf O Hf Hf O O O Hf O O Hf O O O O O Hf O O O O O O Hf O O Hf O O O O Hf O O Sc O Sc O O O Sc O Sc O O Sc O Sc O O Sc Sc", "tags": "00000010100110011001011100111000000101111111001101010010101110101011111111121122221111221121212211222221111222121122121111112121212212212211222211111111111111111111", "positions_angstrom": [[5.554, 1.892, 6.422], [6.562, 4.452, 5.914], [10.26, 9.547, 7.859], [0.335, 1.472, 8.978], [4.855, 10.169, 7.786], [3.696, 0.195, 5.446], [5.043, 4.94, 12.888], [0.95, 10.071, 5.533], [1.454, 8.533, 12.48], [6.982, 8.707, 7.887], [5.445, 3.518, 6.716], [3.066, 9.866, 14.174], [4.388, 0.403, 11.709], [2.313, 3.588, 6.35], [0.058, 5.784, 8.125], [3.454, 7.079, 9.669], [8.663, 8.095, 13.31], [0.138, 5.9, 6.51], [1.889, 1.726, 8.582], [8.128, 9.644, 13.315], [4.656, 7.613, 8.692], [2.436, 5.954, 9.059], [1.643, 9.922, 13.326], [8.173, 3.759, 9.554], [2.177, 0.62, 5.906], [10.296, 10.442, 9.188], [8.739, 4.896, 11.844], [2.64, 8.435, 10.049], [9.38, 2.376, 11.324], [8.821, 9.131, 5.829], [3.919, 3.954, 6.258], [5.776, 3.847, 8.306], [0.394, 7.495, 6.161], [2.238, 0.575, 7.514], [6.264, 9.827, 5.646], [5.903, 10.507, 11.384], [7.304, 8.705, 6.274], [3.062, 1.385, 11.534], [0.86, 5.724, 9.506], [0.305, 4.376, 10.236], [8.77, 0.295, 9.651], [6.358, 5.521, 10.363], [7.682, 5.865, 14.211], [8.894, 6.94, 14.458], [7.601, 5.665, 6.356], [6.919, 4.729, 9.11], [8.513, 1.055, 11.049], [6.486, 9.811, 12.816], [7.612, 5.646, 7.979], [3.758, 6.426, 11.117], [9.173, 5.46, 5.91], [8.911, 10.501, 12.226], [2.057, 3.175, 7.897], [10.387, 9.056, 6.317], [0.432, 9.634, 10.385], [5.102, 0.3, 6.302], [0.847, 5.558, 15.554], [5.566, 8.991, 8.652], [3.514, 6.995, 13.787], [1.248, 8.361, 10.888], [9.302, 3.9, 10.726], [7.103, 7.134, 5.819], [10.283, 6.117, 14.462], [1.957, 2.213, 5.484], [4.418, 6.409, 12.562], [1.336, 4.87, 6.0], [5.902, 9.448, 10.174], [1.606, 1.776, 15.91], [5.699, 7.407, 12.624], [0.52, 6.963, 10.52], [2.79, 1.632, 9.946], [6.887, 1.268, 11.15], [5.023, 3.489, 17.176], [10.311, 2.047, 17.802], [8.476, 7.083, 19.591], [1.608, 7.286, 21.75], [8.15, 10.25, 14.785], [3.597, 7.289, 17.644], [8.607, 5.92, 23.226], [10.358, 4.621, 22.855], [5.11, 2.037, 21.753], [5.11, 5.918, 23.222], [10.45, 5.69, 19.14], [8.79, 4.582, 19.039], [3.518, 6.267, 15.787], [8.601, 8.383, 17.922], [6.856, 9.87, 22.852], [6.86, 4.624, 22.853], [1.597, 6.936, 16.125], [6.766, 0.536, 19.19], [6.856, 8.397, 21.46], [1.578, 4.554, 19.23], [1.607, 2.035, 21.754], [1.761, 7.091, 19.538], [1.606, 8.726, 23.275], [8.606, 0.668, 23.229], [5.159, 8.824, 17.299], [10.398, 0.491, 19.14], [10.356, 9.872, 22.853], [3.359, 3.147, 21.468], [10.358, 3.147, 21.467], [8.605, 8.727, 23.272], [5.111, 3.477, 23.279], [5.208, 7.547, 15.591], [1.671, 1.794, 19.549], [5.114, 6.889, 19.716], [5.135, 4.482, 19.001], [5.104, 0.668, 23.225], [10.358, 8.397, 21.463], [3.358, 8.398, 21.463], [3.238, 4.655, 17.304], [8.607, 7.285, 21.748], [3.427, 5.728, 19.146], [10.372, 9.82, 17.331], [5.107, 7.286, 21.748], [3.359, 4.621, 22.855], [8.439, 1.861, 19.517], [1.608, 5.916, 23.223], [8.655, 9.831, 19.347], [6.796, 5.778, 19.168], [0.27, 4.677, 16.805], [7.011, 4.558, 17.246], [1.613, 8.367, 17.891], [5.202, 10.102, 15.635], [8.608, 3.478, 23.279], [1.582, 9.783, 19.325], [10.355, 5.868, 21.267], [6.57, 1.985, 17.616], [8.608, 2.035, 21.755], [5.101, 1.679, 19.731], [1.607, 3.475, 23.282], [3.35, 0.619, 21.268], [5.083, 9.77, 19.078], [3.358, 5.87, 21.268], [10.353, 0.619, 21.27], [3.381, 0.583, 19.156], [5.107, 8.726, 23.276], [6.855, 0.62, 21.268], [8.453, 2.996, 17.762], [3.575, 1.995, 17.65], [1.605, 0.667, 23.227], [6.859, 5.869, 21.265], [6.86, 3.148, 21.466], [3.356, 9.873, 22.853], [3.166, 9.816, 17.293], [7.059, 9.875, 17.378], [10.292, 0.847, 15.804], [2.187, 4.836, 14.848], [7.02, 5.703, 12.191], [6.695, 7.272, 17.731], [0.456, 10.187, 14.349], [8.554, 2.048, 15.949], [3.345, 0.801, 15.799], [10.342, 7.326, 17.948], [1.656, 3.078, 17.683], [8.481, 7.488, 15.929], [3.349, 2.674, 12.442], [3.88, 3.668, 13.983], [4.734, 2.321, 15.305], [6.724, 6.118, 15.936], [1.827, 0.598, 12.214], [5.038, 4.898, 15.601], [4.821, 8.803, 13.987], [6.872, 0.836, 15.841]]}, "run_times": ["melt and quench of 2 cells with the learned potential PET-MAD, 64 runs (164 atoms): 3,988 to 5,623 s each on 4 vCPUs (AMD EPYC).", "r²SCAN relaxation, 127 runs (164 atoms): 100 to 1,087 s each on 16 vCPUs (AMD EPYC, Intel Xeon).", "HSE06 single point, 4 runs (164 atoms): 388 to 533 s each on 16 vCPUs (AMD EPYC)."]}